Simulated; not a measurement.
{"formula": "Au5Zn4Ga", "space_group": "P4/mmm", "property": "plasma frequency and Fermi velocity", "method": {"name": "r²SCAN", "program": "The DFT code and BoltzTraP2 26.3.1", "known_error": "In our tests on 28 metals, its plasma frequencies missed the measured ones by 13% in the median and were mostly too high, most of all in the magnets Fe and FeSn, at 1.7 and 2.6 times the measured."}, "notes": ["BoltzTraP2 interpolated the bands from 5676 irreducible k-points. The sums over the Fermi surface are at 300 K, without spin–orbit coupling. The plasma frequency is Drude's, unscreened. All electrons are taken to have one mean free path λ, which isn't calculated. Correlations that make electrons heavier are left out."], "structure": {"cell": {"a": 3.151, "c": 16.029}, "sites": [["Au", "1a", 0, 0, 0], ["Au", "2g", 0, 0, 0.196], ["Au", "2g", 0, 0, 0.3921], ["Zn", "2h", 0.5, 0.5, 0.0976], ["Zn", "2h", 0.5, 0.5, 0.2934], ["Ga", "1d", 0.5, 0.5, 0.5]], "relaxed_in": "r²SCAN", "starting_structure": "a calculated one from the Alexandria database"}, "values": {"plasma_frequency_eV": 8.03, "rms_fermi_velocity_1e5_m_per_s": 12.9, "resistivity_times_mean_free_path_1e-16_ohm_m2": 10.3, "lowest_plasma_frequency_eV": 7.79, "highest_plasma_frequency_eV": 8.15, "resistivity_times_mean_free_path_along_best_axis_1e-16_ohm_m2": 9.99, "resistivity_times_mean_free_path_along_worst_axis_1e-16_ohm_m2": 10.9}, "ground_state": {"method": "r²SCAN", "program": "dft", "energy_above_hull_meV_per_atom": 53, "magnetic_order": "none"}, "notes_on_the_results": {"notes": ["The plasma frequency is 8.15 eV in the ab plane and 7.79 along c, with a root mean square of 8.03. On their own k-mesh, these sums have 0.24 states per eV and atom at the Fermi level.", "The resistivity times λ is 9.99 × 10⁻¹⁶ Ω m² in the ab plane and 10.9 along c, with a harmonic mean of 10.3."]}, "run_times": {"this_property": ["r²SCAN single point with band energies (10 atoms, 324 k-points, bands at 63 k-points): 18 s on 4 vCPUs (AMD EPYC).", "r²SCAN single point with band energies, 18 runs (10 atoms, 324 k-points): from 9 s (bands at 330 k-points) to 25 s (bands at 811 k-points) on 16 vCPUs (AMD EPYC), summing to 5.0 min.", "BoltzTraP2, band interpolation and Boltzmann transport, 5 runs (10 atoms): from 13 s (6 bands, 330 irreducible k-points) to 40 s (7 bands, 2,079 irreducible k-points) on 4 vCPUs (Intel Xeon), summing to 1.7 min.", "BoltzTraP2, band interpolation and Boltzmann transport (10 atoms, 7 bands, 5,676 irreducible k-points): 2.5 min on 32 vCPUs (Intel Xeon).", "Together these used 2.8 vCPU-hours."]}}